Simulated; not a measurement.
{"material": "amorphous SiO₂/largely crystalline HfO₂ with an oxide layer of 75% Y and 25% Eu", "family": "dipole layers between amorphous silica and largely crystalline hafnia", "design": {"dopant": "Y", "codopant": "Eu", "share": 25}, "added_cations_1e14_per_cm2": {"Eu": 1.81, "Y": 5.44}, "method": "Learned potentials made this structure. NEP89 quenched the two films, and PET-MAD relaxed them, and then, with every mass set to 25 u, melted the middle of the stack at 5000 K, held it at 3200 K for 4.5 ps, cooled it to 1400 K in 9 ps and then to 100 K, and relaxed it. r²SCAN in VASP at 420 eV (PAW, Γ point, dipole correction) then relaxed it for up to 12 steps, towards 0.12 eV/Å. Atoms tagged 0 stayed where the potentials put them, and those tagged 2 moved as one body. A threshold shift is the vacuum step of a blank, which is the same stack with a layer of HfO₂, less this stack's. The learned potential is poor for open 4f shells, so it melted Y in place of Eu, and only the DFT relaxation tells the two apart. There Eu is trivalent, with its 4f electrons held in the core, so their levels are left out of the gap. Our DFT code has no PAW file of Eu, Gd or Yb with 4f in the core, so VASP calculated these cells. The undoped ones are our DFT code's.", "check_against_measurements": "This method missed its check: for six elements, differences between mean shifts were 0.32 V off, where 0.25 was allowed and predicting no change gives 0.44. That supports a large change's direction, and not its size. The other quantities are unchecked. No measured shift was compared for Eu. Measured with Y alone, in other stacks: −0.14 V for 0.1 nm of its oxide, and −0.22 V for 0.7 nm (Zheng et al., IEEE Transactions on Electron Devices, 2022).", "limits": "There is no silicon channel, gate metal or fixed charge, and the layer was put at the interface by hand. The potentials have no explicit long-range electrostatics. PET-MAD's energies favour large dipoles more than r²SCAN's do, so it probably exaggerates differences between layers. The slab's free faces can set its gap. The melt's height is fixed by an assumed volume for each oxide, which the added thickness mostly repeats.", "note": "This is one small glass. Its step scatters from glass to glass by 0.6 to 1.2 V, depending on the layer, so only the mean of many is a prediction. A state's shares are of its weight inside VASP's PAW spheres, and another division would give other shares.", "zero_of_the_shifts": "The blank only adds HfO₂ to HfO₂, which should shift nothing, yet its vacuum step lies 0.26 ± 0.05 V from that of the stack with no layer, for an unknown cause. So the zero of these shifts is unsure by about that much, and those from the blank were mostly more negative than the measured ones.", "threshold_shift_of_all_cells_V": {"mean": -0.601, "standard_error": 0.073, "cells": 128, "mean_from_the_stack_with_no_layer": -0.336}, "r2SCAN": {"vacuum_step_hafnia_less_silica_eV": -1.252, "slab_gap_eV": 3.58, "highest_filled_state_shares": {"O": 0.82, "Si": 0.0, "Hf": 0.02, "Y": 0.02, "Eu": 0.14}, "lowest_empty_state_shares": {"O": 0.15, "Si": 0.0, "Hf": 0.85, "Y": 0.0, "Eu": 0.0}, "threshold_shift_V": 0.023, "largest_force_left_eV_per_angstrom": 0.048, "dopants": {"Eu": {"effective_coordination_number": 5.0, "oxygen_bond_angstrom": 2.268, "share_of_its_oxygens_on_Si": 0.6, "share_of_its_oxygens_on_Hf": 0.3}, "Y": {"effective_coordination_number": 4.68, "oxygen_bond_angstrom": 2.237, "share_of_its_oxygens_on_Si": 0.41, "share_of_its_oxygens_on_Hf": 0.35}}, "Si_O_Si_bridges": 42, "oxygens_on_one_Si": 11, "O_O_bonds": 0}, "structure_from_the_learned_potentials": {"cell_angstrom": [10.5, 10.5, 29.0], "elements": "O Si O O Si Si O O O O O Si O Si O Si O O Si O O O O Si Si O Si O Si O Si O O O Si Si O O Si O O O Si O Si O Si Si Si O O O Si Si O O O Si O O O O O O O Si O O O O O O O O O Hf Hf O O O O O O O O Hf O O O O O O O Hf O O O O O O Hf Hf O O O O Hf O Hf Hf O O O Hf Hf O O O O Hf O O O Hf O Hf O O O Hf Hf Hf O Hf O Hf O Hf Hf Hf Hf O O Hf Y Eu O O O Y O Y Y O O O O Eu O O Y O O Y", "tags": "10000011001001100010110110111100101010111001000100110000111000100000101021221112222212211222121221111221111112211112122111212222222222111122111111111111111111111111", "positions_angstrom": [[8.319, 9.594, 9.476], [5.124, 1.172, 6.074], [5.323, 3.706, 8.412], [8.865, 1.651, 5.776], [7.66, 2.62, 6.295], [10.136, 1.412, 6.747], [1.392, 5.53, 13.72], [6.205, 1.816, 10.132], [8.237, 4.099, 6.043], [4.528, 6.225, 8.418], [0.28, 8.392, 12.076], [8.641, 9.618, 7.903], [7.549, 8.554, 5.052], [3.926, 2.708, 12.965], [2.807, 2.879, 11.796], [0.167, 6.698, 8.438], [8.772, 8.165, 7.201], [3.753, 8.69, 8.879], [2.964, 10.046, 9.336], [9.89, 0.076, 7.625], [9.23, 2.28, 10.448], [4.93, 1.49, 12.419], [0.75, 8.021, 7.641], [9.68, 7.444, 11.409], [1.284, 9.709, 12.067], [2.434, 0.303, 7.937], [7.21, 8.885, 10.438], [8.139, 8.04, 11.466], [2.174, 3.772, 10.66], [3.327, 4.42, 9.786], [5.025, 7.752, 8.462], [9.002, 6.321, 5.233], [10.376, 3.59, 12.996], [10.246, 2.674, 7.775], [6.625, 1.08, 14.999], [6.013, 2.256, 8.608], [0.353, 0.482, 12.325], [3.163, 4.462, 7.014], [10.306, 2.53, 9.391], [1.191, 4.946, 11.138], [6.281, 9.949, 11.272], [3.552, 1.296, 5.693], [1.809, 5.321, 6.712], [6.889, 2.65, 14.539], [9.44, 5.14, 6.261], [1.423, 5.681, 8.265], [2.34, 0.419, 6.328], [0.378, 5.044, 12.557], [8.935, 7.883, 5.593], [7.305, 10.165, 7.179], [1.844, 9.734, 10.467], [7.5, 6.706, 14.297], [4.047, 4.688, 8.406], [1.264, 8.144, 6.092], [5.156, 1.198, 7.711], [0.493, 4.634, 5.992], [6.222, 7.948, 9.554], [5.327, 0.782, 11.033], [5.213, 0.214, 15.106], [9.471, 5.82, 7.739], [0.996, 1.225, 5.922], [10.416, 8.448, 5.189], [9.65, 6.068, 12.25], [2.024, 6.709, 5.846], [6.22, 2.295, 5.583], [6.49, 9.203, 6.131], [7.465, 2.416, 7.9], [5.609, 8.139, 6.986], [10.126, 7.149, 9.865], [2.268, 9.375, 5.805], [1.334, 2.742, 9.71], [5.518, 10.246, 5.396], [4.473, 4.976, 23.898], [5.554, 4.96, 20.292], [6.957, 10.225, 22.131], [8.432, 3.226, 23.517], [9.62, 6.701, 19.773], [5.57, 8.463, 20.301], [1.736, 1.537, 16.386], [1.708, 3.222, 22.132], [4.475, 8.474, 23.895], [6.954, 3.226, 22.135], [9.68, 3.234, 21.93], [4.476, 1.475, 23.895], [3.038, 5.248, 19.572], [5.842, 4.976, 22.425], [4.433, 10.227, 21.938], [5.53, 3.245, 18.343], [0.239, 3.2, 18.2], [1.708, 6.722, 22.134], [2.033, 1.47, 23.945], [9.727, 1.477, 23.884], [0.333, 1.511, 20.256], [0.594, 4.973, 22.417], [8.323, 1.217, 19.685], [7.287, 8.476, 23.946], [2.032, 4.97, 23.947], [0.307, 10.219, 18.232], [3.098, 8.286, 19.515], [5.553, 1.483, 20.268], [1.671, 1.485, 18.361], [0.597, 8.471, 22.414], [4.429, 6.728, 21.939], [5.592, 6.692, 18.305], [8.217, 6.609, 18.245], [2.774, 3.194, 18.289], [6.712, 1.557, 18.521], [3.087, 1.432, 20.005], [6.815, 8.348, 18.374], [0.598, 1.472, 22.414], [7.288, 1.474, 23.945], [2.374, 9.516, 13.269], [8.365, 8.681, 19.607], [9.656, 10.209, 19.877], [4.12, 3.236, 19.791], [2.033, 8.473, 23.945], [2.275, 5.23, 16.416], [6.956, 6.725, 22.135], [1.71, 10.223, 22.129], [1.541, 4.853, 18.202], [7.568, 0.134, 14.047], [7.352, 8.461, 16.483], [9.726, 4.978, 23.891], [9.492, 3.22, 19.8], [9.728, 8.474, 23.886], [8.433, 6.724, 23.518], [4.428, 3.231, 21.94], [9.68, 6.726, 21.93], [7.286, 4.975, 23.948], [3.178, 3.221, 23.524], [8.434, 10.224, 23.515], [5.845, 1.475, 22.423], [9.683, 10.226, 21.93], [3.18, 10.221, 23.521], [0.351, 8.455, 20.283], [6.88, 4.952, 18.586], [2.947, 10.325, 18.11], [4.337, 6.733, 19.887], [3.18, 6.721, 23.524], [5.846, 8.476, 22.423], [4.234, 10.216, 19.75], [8.05, 3.221, 18.309], [0.332, 4.964, 20.186], [1.61, 8.669, 18.158], [1.123, 3.378, 15.02], [8.529, 3.091, 16.115], [3.043, 2.185, 14.214], [0.543, 6.8, 18.23], [4.652, 4.094, 13.257], [2.629, 6.832, 14.958], [7.11, 4.957, 16.473], [2.932, 0.18, 15.155], [8.722, 6.476, 16.057], [8.33, 4.967, 20.064], [9.904, 2.004, 14.943], [2.061, 8.516, 16.24], [5.79, 10.176, 18.387], [9.246, 1.632, 12.951], [4.763, 7.049, 14.7], [9.963, 4.74, 15.939], [6.444, 8.604, 14.535], [4.041, 0.46, 10.127], [7.188, 1.216, 16.584], [5.967, 5.171, 14.551]]}, "structure_after_r2SCAN": {"cell_angstrom": [10.5, 10.5, 29.0], "elements": "O Si O O Si Si O O O O O Si O Si O Si O O Si O O O O Si Si O Si O Si O Si O O O Si Si O O Si O O O Si O Si O Si Si Si O O O Si Si O O O Si O O O O O O O Si O O O O O O O O O Hf Hf O O O O O O O O Hf O O O O O O O Hf O O O O O O Hf Hf O O O O Hf O Hf Hf O O O Hf Hf O O O O Hf O O O Hf O Hf O O O Hf Hf Hf O Hf O Hf O Hf Hf Hf Hf O O Hf Y Eu O O O Y O Y Y O O O O Eu O O Y O O Y", "tags": "10000011001001100010110110111100101010111001000100110000111000100000101021221112222212211222121221111221111112211112122111212222222222111122111111111111111111111111", "positions_angstrom": [[8.329, 9.576, 9.478], [5.124, 1.172, 6.074], [5.323, 3.706, 8.412], [8.865, 1.651, 5.776], [7.66, 2.62, 6.295], [10.136, 1.412, 6.747], [1.462, 5.391, 13.59], [6.205, 1.782, 10.12], [8.237, 4.099, 6.043], [4.528, 6.225, 8.418], [0.265, 8.382, 12.089], [8.641, 9.618, 7.903], [7.549, 8.554, 5.052], [3.951, 2.617, 12.934], [2.807, 2.81, 11.791], [0.167, 6.698, 8.438], [8.772, 8.165, 7.201], [3.753, 8.69, 8.879], [2.951, 10.032, 9.316], [9.89, 0.076, 7.625], [9.214, 2.327, 10.41], [4.961, 1.421, 12.393], [0.75, 8.021, 7.641], [9.69, 7.419, 11.41], [1.274, 9.694, 11.983], [2.434, 0.303, 7.937], [7.223, 8.844, 10.421], [8.139, 8.0, 11.46], [2.174, 3.658, 10.621], [3.306, 4.377, 9.772], [5.025, 7.752, 8.462], [9.002, 6.321, 5.233], [10.274, 3.544, 12.998], [10.246, 2.674, 7.775], [6.676, 0.87, 14.878], [6.013, 2.256, 8.608], [0.351, 0.482, 12.13], [3.163, 4.462, 7.014], [10.332, 2.507, 9.384], [1.085, 4.762, 11.044], [6.284, 9.91, 11.228], [3.552, 1.296, 5.693], [1.809, 5.321, 6.712], [6.997, 2.422, 14.378], [9.44, 5.14, 6.261], [1.423, 5.681, 8.265], [2.34, 0.419, 6.328], [0.354, 4.944, 12.503], [8.935, 7.883, 5.593], [7.305, 10.165, 7.179], [1.817, 9.654, 10.395], [7.59, 6.531, 14.18], [4.047, 4.688, 8.406], [1.264, 8.144, 6.092], [5.156, 1.198, 7.711], [0.493, 4.634, 5.992], [6.234, 7.913, 9.543], [5.329, 0.73, 11.0], [5.258, 0.026, 14.974], [9.471, 5.82, 7.739], [0.996, 1.225, 5.922], [10.416, 8.448, 5.189], [9.683, 6.035, 12.227], [2.024, 6.709, 5.846], [6.22, 2.295, 5.583], [6.49, 9.203, 6.131], [7.465, 2.416, 7.9], [5.609, 8.139, 6.986], [10.126, 7.147, 9.863], [2.268, 9.375, 5.805], [1.384, 2.58, 9.677], [5.518, 10.246, 5.396], [4.548, 4.739, 23.719], [5.633, 4.734, 20.132], [7.032, 9.988, 21.951], [8.507, 2.988, 23.338], [9.701, 6.479, 19.611], [5.659, 8.217, 20.14], [1.801, 1.341, 16.286], [1.782, 2.985, 21.952], [4.55, 8.237, 23.716], [7.029, 2.989, 21.956], [9.755, 2.997, 21.751], [4.55, 1.238, 23.716], [3.118, 5.038, 19.396], [5.917, 4.739, 22.246], [4.508, 9.99, 21.759], [5.584, 3.017, 18.185], [0.269, 2.963, 18.034], [1.782, 6.485, 21.955], [2.108, 1.233, 23.766], [9.802, 1.24, 23.704], [0.42, 1.276, 20.094], [0.669, 4.735, 22.238], [8.421, 0.974, 19.492], [7.362, 8.239, 23.767], [2.107, 4.733, 23.768], [0.387, 9.982, 18.074], [3.198, 8.058, 19.352], [5.638, 1.262, 20.116], [1.742, 1.248, 18.239], [0.672, 8.234, 22.235], [4.504, 6.49, 21.76], [5.667, 6.465, 18.153], [8.274, 6.403, 18.125], [2.796, 2.972, 18.204], [6.772, 1.334, 18.39], [3.194, 1.191, 19.839], [6.886, 8.116, 18.253], [0.672, 1.234, 22.235], [7.363, 1.237, 23.766], [2.389, 9.541, 13.153], [8.461, 8.464, 19.443], [9.739, 9.979, 19.713], [4.198, 3.012, 19.63], [2.108, 8.236, 23.766], [2.36, 4.955, 16.298], [7.031, 6.488, 21.956], [1.785, 9.986, 21.95], [1.588, 4.613, 18.072], [7.611, -0.098, 13.946], [7.4, 8.252, 16.371], [9.801, 4.74, 23.712], [9.561, 2.988, 19.642], [9.802, 8.237, 23.707], [8.508, 6.486, 23.339], [4.502, 2.993, 21.761], [9.755, 6.489, 21.75], [7.36, 4.738, 23.769], [3.253, 2.984, 23.345], [8.509, 9.986, 23.336], [5.92, 1.237, 22.244], [9.758, 9.989, 21.75], [3.255, 9.984, 23.342], [0.444, 8.233, 20.116], [6.954, 4.741, 18.45], [3.009, 10.091, 17.965], [4.412, 6.499, 19.725], [3.254, 6.484, 23.345], [5.92, 8.238, 22.244], [4.312, 9.977, 19.584], [8.075, 3.003, 18.223], [0.413, 4.724, 20.02], [1.69, 8.44, 18.028], [1.197, 3.179, 14.91], [8.638, 2.901, 16.026], [3.114, 2.064, 14.191], [0.616, 6.577, 18.087], [4.677, 4.007, 13.202], [2.731, 6.569, 14.889], [7.193, 4.777, 16.356], [2.992, 0.003, 15.07], [8.815, 6.325, 15.942], [8.427, 4.755, 19.904], [10.019, 1.779, 14.826], [2.138, 8.266, 16.121], [5.869, 9.947, 18.262], [9.163, 1.544, 12.829], [4.851, 6.865, 14.606], [10.075, 4.604, 15.863], [6.512, 8.409, 14.414], [4.018, 0.444, 10.126], [7.215, 1.013, 16.459], [6.068, 5.014, 14.45]]}, "run_times": ["melt and quench of 2 cells with the learned potential PET-MAD, 64 runs (164 atoms): 2,312 to 5,777 s each on 4 vCPUs (AMD EPYC, Intel Xeon).", "r²SCAN relaxation in VASP, 128 runs (164 atoms): 1,114 to 4,416 s each on 16 vCPUs (AMD EPYC, Intel Xeon).", "HSE06 single point in VASP, 4 runs (164 atoms): 1,417 to 2,151 s each on 16 vCPUs (AMD EPYC)."]}